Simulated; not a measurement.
{"property": "migration barrier of a dopant or an impurity", "host": "SiGe", "host_structure": "ordered zinc-blende", "guest": "Au", "defect": "interstitial Au", "charge": 1, "unpaired_electrons": 0, "choice_of_charge": "A rough first look in r²SCAN tried the charges +1, 0 and −1. This one was taken as the lowest of those over part of the gap. It needn't be the stable one at a given Fermi level.", "definition": "The highest point of the lowest path that was found on which the guest can travel without end in at least one direction, counted from the defect's lowest form (a form is a relaxed local minimum), at a fixed charge and spin. As for diffusion in equilibrium, the path needn't pass through that form, though a guest that starts there has to get out of it first. The guest may take a host atom's site while that atom stays beside it (within 3.3 Å for the lowest form, unless the path has a lower one, and about 4.7 Å on the way, or 0.3 Å more in the larger cell). It leaves out the energy to form the defect, and any trapping at others.", "method": "Plane-wave PAW DFT in our DFT code, on the host's r²SCAN lattice, with the supercell fixed and all atoms free. Forms were relaxed from many starts and joined by climbing-image elastic bands, in r²SCAN at 420 eV, in 64 sites with 2×2×2 k-points. The search then went on from its low forms and hops in 216 sites with one mean-value k-point. In all it took 65 relaxations and 24 bands in r²SCAN. r²SCAN's barrier is from single points on the deciding structures, at 520 eV with 2×2×2 k-points. HSE06's adds to each of those the change from r²SCAN to HSE06 in the 64-site cell, where both relaxed the forms and the bands. HSE06 had no search of its own. The barrier has no spin polarisation. Single points at 420 eV, with the searches' k-points, then tested the lowest form and the highest saddle against r²SCAN's triplet and, if that lay under 2.5 eV above, against a start with opposite spins. Warnings about magnetism can come from those. A charged cell has a uniform background, and no correction, which would nearly cancel in a barrier. There is no zero-point, thermal, spin–orbit or added dispersion term.", "known_errors": "Against measured barriers of interstitials, r²SCAN missed 13 in covalent semiconductors, mostly silicon, by 0.11 eV on average (at worst 0.75 too low); 5 of H, Li and He in TiO₂, SnO₂ and In₂O₃ by 0.42 eV on average (at worst 1.15 too low); and 10 loosely measured ones, most in nitrides, by 0.43 eV on average (at worst 1.15 too low). HSE06 did about as well. None was of a halogen or in HfO₂, ZrO₂ or Al₂O₃, and a measured barrier can include trapping or be along a harder direction. The search can miss a lower form or path. A second one, with other random starts and twice the effort, moved 3 of 97 barriers by over 0.1 eV. VASP, on the same structures, came within 0.02 eV of 18 r²SCAN barriers of closed-shell defects in hosts with a gap, on average, and 0.11 at worst.", "migration_barrier_eV": {"r2SCAN": 0.41, "HSE06": 0.31}, "r2SCAN_barrier_is_for_travel": "in all three dimensions", "directions": {"about": "These are r²SCAN's as relaxed, and those by extent count from form A. Directions and planes are in the conventional cell, and stand for their equivalents, which together may span more dimensions than one path does. All but the lowest had a lighter search, and so are upper bounds.", "r2SCAN_barriers_by_extent_of_travel_eV": {"in all three dimensions": 0.43}}, "path": {"about": "Structures and energies here are r²SCAN's as relaxed, before the final single points, and energies count from form A. A letter stands for all of a form's copies by symmetry, and a hop may be taken either way. Up to five of the lowest forms are listed, with those on the path. Other atoms than those named may lie well off their sites. A hop's end can differ from its form's energy, since with few k-points the copies do, and since nearly alike structures count as one form.", "forms": {"A": {"r2SCAN_energy_eV": 0.0, "is": "Au between the sites. Nearest to the guest are 3 Si at 2.45 Å and 3 Ge at 2.54 to 2.55 Å."}, "B": {"r2SCAN_energy_eV": 0.12, "is": "Au between the sites. Nearest to the guest are 4 Si at 2.50 to 2.54 Å and 6 Ge at 2.82 to 2.88 Å."}}, "hops": [{"hop": 1, "between": ["A", "A"], "largest_moves": "Au by 2.2 Å", "r2SCAN_energies_along_it_eV": [0.06, 0.23, 0.43, 0.32, 0.11, 0.0], "is_the_highest": true}, {"hop": 2, "between": ["A", "A"], "largest_moves": "Au by 1.7 Å", "r2SCAN_energies_along_it_eV": [0.06, 0.13, 0.12, 0.07, 0.01]}], "a_sequence_of_hops_that_repeats": [1, 2], "at_the_highest_saddle": "Nearest to the guest are 4 Ge at 2.52 to 2.65 Å and 6 Si at 2.62 to 3.03 Å."}, "r2SCAN_as_relaxed_by_sites_in_the_supercell_eV": {"64": 0.42, "216": 0.43, "64, for the larger cell's form and saddle": 0.42}, "structures": {"about": "The cells are the host's r²SCAN ones. The atoms are those within 4.5 Å of the guest, in Å from it, as r²SCAN relaxed them. The saddle needn't lie beside the lowest form.", "space_group": "F-43m (216)", "conventional_cell_ang": [[5.545, 0.0, 0.0], [0.0, 5.545, 0.0], [0.0, 0.0, 5.545]], "supercell_ang": [[0.0, 0.0, 16.635], [16.635, 0.0, 0.0], [0.0, 16.635, 0.0]], "lowest_form": ["Au 0.00 0.00 0.00", "Si 2.13 0.86 0.84", "Si -0.84 0.86 -2.13", "Si -0.86 -2.13 0.86", "Ge 0.64 -0.66 2.37", "Ge -2.37 -0.66 -0.64", "Ge 0.66 2.38 -0.66", "Si 1.96 -1.95 -1.96", "Ge 0.59 -3.41 -0.59", "Ge 3.41 -0.58 -0.59", "Ge 0.59 -0.58 -3.41", "Ge -2.15 2.16 2.15", "Si -0.80 0.80 3.61", "Si -3.61 0.80 0.80", "Si -0.80 3.61 0.79"], "highest_saddle": ["Au 0.00 0.00 0.00", "Ge -1.29 -1.50 -1.56", "Ge -1.29 1.56 1.50", "Ge 1.67 -1.42 1.42", "Si -2.62 0.03 -0.03", "Ge 1.65 1.46 -1.46", "Si 0.20 -2.80 -0.05", "Si 0.20 0.05 2.80", "Si 0.20 0.00 -2.85", "Si 0.20 2.85 0.00", "Si 3.03 0.03 -0.02", "Ge -3.97 -1.37 1.38", "Ge -3.97 1.43 -1.43"]}, "warnings_in_any_run_including_those_set_aside": {"cutoff_below_recommended": "The cutoff of 420 eV is below the recommended 500 eV.", "lost_moment": "An atom or the cell lost its initial magnetic moment.", "neb_end_point": "The last end point is roughly 0.004 eV above its minimum, with a residual force of 0.0497 eV/Å, so the barrier from this end point is underestimated."}, "run_times": ["a first look at one charge, with several r²SCAN relaxations side by side, in our DFT code (65 atoms): 661 s on 16 vCPUs (AMD EPYC).", "a stretch of the search, which is many r²SCAN relaxations and elastic bands, in our DFT code, 2 runs (65 to 217 atoms): 2,886 to 5,805 s each on 16 vCPUs (AMD EPYC).", "r²SCAN single point, in our DFT code, 2 runs (65 atoms): 41 to 47 s each on 16 vCPUs (AMD EPYC).", "r²SCAN single point, at the higher cutoff and on the finer mesh, in our DFT code, 3 runs (217 atoms): 305 to 336 s each on 16 vCPUs (AMD EPYC).", "relaxations in r²SCAN and then in HSE06, in our DFT code, 2 runs (65 atoms): 153 to 177 s each on 16 vCPUs (AMD EPYC).", "elastic bands in r²SCAN and then in HSE06, with their ends' relaxations, in our DFT code (65 atoms): 633 s on 16 vCPUs (AMD EPYC).", "HSE06 single point, in our DFT code (65 atoms): 115 s on 16 vCPUs (AMD EPYC).", "r²SCAN single points that test a closed shell against spin-polarised states, in our DFT code (217 atoms): 742 s on 16 vCPUs (AMD EPYC).", "r²SCAN and HSE06 single points that test a closed shell against spin-polarised states, in our DFT code, 2 runs (65 atoms): 910 to 1,099 s each on 16 vCPUs (AMD EPYC)."]}